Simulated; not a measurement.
{"formula": "EuCuOSe", "space_group": "P4/nmm", "property": "surface energy and work function", "of": {"face": "(0 0 1)", "terminations": ["Eu, with 2 O at 1.14 Å beneath it as cut", "Se, with 2 Cu at 1.49 Å beneath it as cut"]}, "method": {"name": "r²SCAN on a slab", "program": "dft", "known_error": "In our r²SCAN tests on four faces of Fe and Ni, work functions were 0.25 to 1.0 eV too low, and Fe's mean surface energy matched measurement; other magnets' are untested."}, "notes": ["The slab was started in the crystal's magnetic order, and no other was tried at the face.", "Its f electrons can settle in other orbitals than the crystal's, which isn't checked directly. In our tests that moved a metal's surface energy by about 0.1 J/m², and made an oxide's far too high.", "The surface stress is rough: in our test on one face of a metal, it went from 0.8 to 1.9 N/m with the mesh and the thickness.", "The moments are sizes, for each element's outermost atoms, however deep those lie. Each is within a sphere whose radius is about 0.4 of its atom's shortest bond, so a change in that bond at the face changes the value by that alone.", "The cut breaks 25.5 Eu–Se (3.35 Å) bonds per nm², for the two new faces together.", "The slab's two sides differ, so its energy and stress are their means, and any pair of numbers is in the order of the terminations.", "The slab is bare and stoichiometric. A learned potential (PET-OMat) chose its cut and starting positions, from which r²SCAN relaxed it, with its middle held. A reconstruction may have been missed, and no other thickness was tried.", "The remaining notes are on the crystal's structure and ground state.", "r²SCAN can make the volume of a compound of divalent Eu 5% too small. It also binds trivalent Eu too weakly, by about 0.6 eV for each Eu atom beyond its usual error, in our test against measurement.", "r²SCAN can choose the wrong magnetic order in a metal."], "caution": "The crystal's structure or ground state is in some doubt; see the notes after the results.", "values": {"mean_surface_energy_J_per_m2": 0.98, "work_function_eV": [2.58, 5.88], "mean_tensile_surface_stress_averaged_over_directions_N_per_m": -0.5, "outer_atoms_move_out_from_slab_middle_A": [{"Eu": -0.12}, {"Se": -0.05}], "moment_within_spheres_of_topmost_atoms_μB": [{"Eu": 6.25}, {"Eu": 6.15}], "their_moment_within_spheres_in_the_crystal_μB": [{"Eu": 6.14}, {"Eu": 6.14}]}, "structure": {"origin_choice": 2, "cell": {"a": 3.964, "c": 8.943}, "sites": [["Eu", "2c", 0.25, 0.25, 0.3719], ["Cu", "2a", 0.75, 0.25, 0], ["O", "2b", 0.75, 0.25, 0.5], ["Se", "2c", 0.25, 0.25, 0.8338]], "relaxed_in": "r²SCAN", "starting_structure": "a calculated one from the Materials Project", "slab": {"atoms": 16, "thickness_A": 17.9, "surface_cell": {"a": 3.96, "b": 3.96, "gamma": 90.0}}}, "ground_state": {"method": "r²SCAN", "program": "dft", "energy_above_hull_meV_per_atom": 0, "magnetic_order": "ferromagnetic", "kind_of_order_is_decided_in_this_method": false}, "notes_on_the_results": {"notes": ["Another cut of this face gives 0.82 J/m², as the mean of its two sides.", "Another cut of this face gives 0.8 J/m².", "The remaining notes are on the crystal's structure and ground state.", "Its Eu has a moment of about 6 μB, which marks it as trivalent, or nearly so. The real trivalent ion has no moment in its ground state, since its orbital moment, which is left out here, cancels its spin. r²SCAN also puts its one empty majority-spin 4f level at or just above the Fermi level, which closes any real gap or makes it far too narrow.", "The magnetic order is undecided, since the lowest states are too close to rank with confidence.", "r²SCAN puts europium's filled 4f states too high, which often closes a gap, and then makes its magnetic order unreliable. In that functional the crystal's electrons nearly fill whole bands, so the real one may well be a semiconductor."]}, "run_times": {"this_property": ["The learned potential PET-OMat, first guess at the structure, which DFT may not use (8 atoms): 10 s on 4 vCPUs (AMD EPYC).", "The learned potential PET-OMat, screening and relaxations of candidate slabs, 3 runs (at most 96 atoms): from 32 s (1 face) to 2.7 min (12 faces) on 16 vCPUs, summing to 3.9 min.", "r²SCAN relaxation in a fixed cell, 5 runs (spin-polarised, cell with vacuum): from 37 s (16 atoms, 100 k-points, 4 steps) to 2.2 min (32 atoms, 40 k-points, 5 steps) on 16 vCPUs (AMD EPYC), summing to 8.1 min.", "r²SCAN single point, 10 runs (spin-polarised): from 20 s (8 atoms, 1,568 k-points) to 2.1 min (32 atoms, 98 k-points, cell with vacuum) on 16 vCPUs (AMD EPYC), summing to 11 min.", "Together these used 6.2 vCPU-hours.", "These runs were for 5 cuts of its faces together."]}}